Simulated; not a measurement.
{"film": "amorphous InGaZnO₄ (cooled at 270 K/ps)", "defect": "one added H", "method": "Plane-wave PAW DFT in VASP 6.6.1, with the potentials In_d, Ga_d_GW, Zn, O and H, at 450 eV, in a periodic amorphous cell of about 72 metal atoms, made self-consistent at the one k-point (¼, ¼, ¼). Each run begins with a rough one in PBEsol, which in a charged cell gives a BRMIX warning, as it starts from neutral atoms. Every run is a single point at a structure that r²SCAN relaxed in our DFT code, in a cell that a learned potential had quenched. A defect's structure is a minimum from a search about one site. It needn't be the lowest there, nor its charge the stable one. The cell has one defect for about 100 O, and a uniform background cancels any charge. Its O are matched to the perfect film's by the least movement, which also names any vacant site, and a distance from the defect is from the nearest of that site and its H. The O K edge is the absorption of X-rays by one O's 1s electron, in the dipole approximation, as the mean of three polarisations. The cell is made self-consistent, without spin, with a whole 1s electron or half of one taken from that O and from the cell, in the meta-GGA r²SCAN or LAK. With that density held, the empty levels are found at four special k-points. A line's energy is its level, plus the cost in total energy of the whole hole in the same functional, plus one constant for each method, which puts crystalline ZnO's highest peak at 537.6 eV, the median of seven published spectra, which span 1.1 eV. Lines are Gaussians, 1 eV wide at half height, and there are no vibrations or excitations of a second electron. Everything is for 528 to 548 eV. The edge is where the cross-section first reaches 0.25 Mb, the mean energy is weighted by it, and a peak is a maximum that stands out by 3% of the highest. An initial-state shift is the depth of r²SCAN's 1s level with no hole, less the mean in the perfect cell. For that, the levels of the half of the atoms that lie furthest from the defect are aligned with the perfect cell's. The O is the hydroxyl's, or at a vacancy the one within 4 Å whose level the vacancy changes most, up or down. It's compared with the O at the same site of the perfect film. A film's spectrum would be the mean over all its O. The initial-state shifts aren't corrected for the charged defect's periodic images or background. In, Ga and Zn count as bonded to O within 2.65, 2.35 and 2.5 Å, and to H within 2.45, 2.2 and 2.25, and H to O within 1.3.", "film's_making": "The film is modelled by 8 cubic, periodic and stoichiometric cells of 168 atoms, with no surface and no hydrogen of their own. A learned potential cooled each from a melt, at 270 K/ps from 1,900 to 700 K, at no pressure. r²SCAN relaxed the cells to zero pressure, though a cube keeps a shear stress of about 1 GPa, and aged them: it put a vacancy (neutral, and +2) or a proton at each O, or a hydride beside each metal atom, relaxed, undid that and relaxed again, and kept any form that was over 0.04 eV lower with no O–O or metal–metal bond. A wider search can still find lower ones. A sputtered or ALD film isn't made so, and its structure may differ.", "known_errors": "At three sites in r²SCAN with a whole hole, a 3×3×3 mesh in place of the four k-points changed the cross-section by 1% on average, and moved the edge and peaks by at most 0.1 eV, though a faint peak can come or go. No larger cell was tried, and no second code has repeated a spectrum.", "lab_check": "Six measured peaks of crystalline β-Ga₂O₃, In₂O₃ and Mg(OH)₂ were compared with our nearest ones. On the scale that we had fixed beforehand, from the highest peaks of ZnO and MgO, r²SCAN's with a whole hole were 1.0 eV off on average, or 30% of the peaks' spacing, which misses our bar of 15%. That matched different peaks of MgO, so after seeing the spectra we set the scale here on ZnO alone. On it the miss is 0.5 eV (15%) with a whole hole in either functional, which is no fresh test. Half a hole does as well on the oxides, but gives no separate first peak in the hydroxide. The heights weren't checked, and we found no measured spectrum of a film like these or of a defect.", "series": "O K edges: added H atoms in amorphous InGaZnO₄ (cooled at 270 K/ps)", "cell": {"name": "cell 8, site 125", "atoms_with_no_defect": "In24 Ga24 Zn24 O96", "side_Å": 12.96, "film's_density_g/cm³": 5.75}, "charge": "+1", "hydrogen_is": "a hydroxyl", "atoms_within_4_Å_of_the_defect_or_described_below,_by_their_numbers_in_this_cell,_xyz_in_Å": "H 168: 0.00 0.00 0.00; O 161: -0.38 -0.21 -0.90; O 109: 1.08 0.55 1.25; Ga 43: 1.06 -0.92 -1.87; Ga 25: 2.24 -0.88 1.20; Zn 70: -1.77 1.47 -1.47; O 79: 2.27 -1.41 -0.63; In 20: -2.20 -1.51 -0.75; O 101: -1.50 -2.11 1.09; Zn 62: 2.34 1.92 0.24; O 125: -3.06 0.42 -0.31; In 7: 0.14 1.82 2.69; O 138: 1.53 2.74 -1.45; O 164: -1.40 3.19 -0.62; O 72: -1.00 1.26 -3.24; O 134: 0.71 3.37 1.20; O 86: 1.85 0.13 -3.20; O 75: 2.02 -2.61 1.75; Zn 68: -3.15 1.80 1.01; O 157: 0.70 -2.40 -2.85; Ga 30: 0.30 3.82 -0.56; Zn 63: -1.60 -2.01 2.98; O 148: -1.96 2.14 2.69", "O": "atom 161", "is": "a hydroxyl's O", "neighbours_(and_how_many_O_each_metal_has)": "Ga at 1.88 Å (4 O), In at 2.24 Å (6 O), Zn at 2.25 Å (5 O); H at 1.001 Å", "from_the_defect_Å": 1.0, "in_the_perfect_film": "Ga at 1.79 Å (4 O), Zn at 2.01 Å (5 O), In at 2.06 Å (6 O)", "moved_from_there_Å": 0.26, "initial-state_shift_in_r²SCAN_eV": 1.45, "of_which_the_change_from_the_perfect_film_eV": 1.72, "absorption_in_the_perfect_film": {"cross-section_in_Mb_at_every_0.5_eV_from_528_eV": {"r²SCAN, whole hole": "0.00 0.00 0.00 0.00 0.01 0.04 0.11 0.20 0.32 0.49 0.66 0.83 0.96 0.95 0.85 0.78 0.73 0.70 0.65 0.60 0.57 0.53 0.56 0.60 0.58 0.53 0.52 0.54 0.57 0.57 0.55 0.52 0.46 0.40 0.34 0.31 0.31 0.32 0.30 0.30 0.30", "r²SCAN, half a hole": "0.00 0.00 0.00 0.00 0.02 0.07 0.14 0.22 0.32 0.44 0.54 0.69 0.89 0.99 0.96 0.90 0.92 0.91 0.80 0.71 0.63 0.63 0.72 0.74 0.68 0.65 0.66 0.68 0.70 0.70 0.69 0.64 0.58 0.49 0.41 0.38 0.39 0.37 0.34 0.34 0.35", "LAK, whole hole": "0.00 0.00 0.00 0.00 0.01 0.05 0.12 0.20 0.34 0.52 0.67 0.83 0.95 0.92 0.84 0.76 0.71 0.68 0.65 0.59 0.54 0.50 0.53 0.56 0.54 0.51 0.50 0.53 0.56 0.54 0.52 0.50 0.45 0.39 0.34 0.32 0.31 0.31 0.29 0.29 0.30"}, "peaks_in_eV_(and_Mb)": {"r²SCAN, whole hole": "534.2 (0.97), 539.6 (0.60), 542.3 (0.57)", "r²SCAN, half a hole": "534.6 (0.99), 536.2 (0.93), 539.3 (0.74), 542.2 (0.70)", "LAK, whole hole": "534.1 (0.95), 539.6 (0.56), 542.0 (0.56)"}, "edge_eV": {"r²SCAN, whole hole": 531.73, "r²SCAN, half a hole": 531.68, "LAK, whole hole": 531.69}, "mean_energy_eV": {"r²SCAN, whole hole": 538.62, "r²SCAN, half a hole": 538.92, "LAK, whole hole": 538.57}}, "absorption_with_the_defect": {"cross-section_in_Mb_at_every_0.5_eV_from_528_eV": {"r²SCAN, whole hole": "0.00 0.00 0.00 0.00 0.00 0.00 0.00 0.00 0.00 0.01 0.06 0.15 0.35 0.58 0.76 0.89 0.93 0.84 0.80 0.95 1.33 1.64 1.44 1.03 0.72 0.62 0.75 0.83 0.70 0.52 0.42 0.42 0.41 0.37 0.37 0.37 0.32 0.30 0.31 0.32 0.30", "r²SCAN, half a hole": "0.00 0.00 0.00 0.00 0.00 0.00 0.00 0.00 0.01 0.04 0.09 0.18 0.30 0.43 0.58 0.77 0.89 0.80 0.69 0.71 0.84 1.02 1.23 1.36 1.13 0.98 1.15 1.31 1.16 0.89 0.74 0.66 0.57 0.52 0.51 0.44 0.39 0.38 0.38 0.38 0.37", "LAK, whole hole": "0.00 0.00 0.00 0.00 0.00 0.00 0.00 0.00 0.00 0.01 0.05 0.14 0.33 0.57 0.74 0.88 0.94 0.87 0.85 1.01 1.36 1.54 1.31 0.97 0.70 0.57 0.68 0.80 0.70 0.52 0.43 0.42 0.42 0.38 0.37 0.38 0.33 0.30 0.32 0.33 0.30"}, "peaks_in_eV_(and_Mb)": {"r²SCAN, whole hole": "535.8 (0.94), 538.5 (1.64), 541.4 (0.83)", "r²SCAN, half a hole": "536.0 (0.89), 539.4 (1.36), 541.5 (1.31)", "LAK, whole hole": "535.9 (0.95), 538.4 (1.55), 541.5 (0.80)"}, "edge_eV": {"r²SCAN, whole hole": 533.78, "r²SCAN, half a hole": 533.79, "LAK, whole hole": 533.81}, "mean_energy_eV": {"r²SCAN, whole hole": 539.57, "r²SCAN, half a hole": 540.29, "LAK, whole hole": 539.58}}, "change_from_the_perfect_film_eV": {"edge": {"r²SCAN, whole hole": 2.05, "r²SCAN, half a hole": 2.12, "LAK, whole hole": 2.12}, "mean energy": {"r²SCAN, whole hole": 0.96, "r²SCAN, half a hole": 1.37, "LAK, whole hole": 1.02}}, "run_times": ["r²SCAN ground state, with core levels and field gradients, in VASP, 2 runs (168 to 169 atoms): 689 to 765 s each on 16 vCPUs (AMD EPYC, Intel Xeon).", "r²SCAN single point with a core hole, and its absorption at that density, in VASP, 2 runs (168 to 169 atoms): 1,844 to 1,891 s each on 16 vCPUs (AMD EPYC, Intel Xeon).", "r²SCAN single point with half a core hole, and its absorption at that density, in VASP, 2 runs (168 to 169 atoms): 1,715 to 5,602 s each on 16 vCPUs (AMD EPYC).", "LAK single point with a core hole, and its absorption at that density, in VASP, 2 runs (168 to 169 atoms): 1,696 to 2,288 s each on 16 vCPUs (Intel Xeon).", "LAK ground state, with core levels and field gradients, in VASP, 2 runs (168 to 169 atoms): 779 to 1,133 s each on 16 vCPUs (AMD EPYC, Intel Xeon)."]}